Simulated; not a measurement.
{"material": "amorphous La₂Sr₂O₅ on monolayer MoS₂", "family": "amorphous insulators on monolayer channels", "design": {"channel": "MoS2", "host": "La", "guest": "Sr", "share": 0.5, "nitrogen": 0}, "what": "one cell of amorphous La₂Sr₂O₅", "formula": "La22Sr22O55", "method": "Quenched from the melt with the learned potential PET-MAD, which also gave the vibrations, and relaxed with its cell in r²SCAN (our DFT code). The gap with vibrations is from one snapshot, so its difference from the gap at rest is noisy. A gap is at Γ. It passes over one filled level for every 20 anions, and up to as many empty ones that are spread over fewer than ten atoms. The optical permittivity is from r²SCAN in VASP.", "check_against_measurements": {"summary": "This method failed its check, against 20 barriers for holes by photoemission on MoS₂ and WS₂ of one or more layers. A change of insulator was 1.31 eV off (root mean square), where 0.5 was allowed and predicting no change gives 1.28. The values were 1.0 eV off, and the worst, one each of TiO₂ and ZnO, 2.5 eV. Three changes of channel on silica were 0.95 eV off, against 0.57. Six conduction edges by internal photoemission were from 0.4 eV too low to 1.4 eV too high. These figures are from before hydrogen was tethered to the anions in the melt. The channel's gap, which the barrier for electrons subtracts, is unchecked, as are the density, the permittivity and the bonds.", "properties": {}}, "caveats": ["By our own rule, a cell is partly crystallised if its cations' strongest Bragg peak is over half a perfect crystal's. Glassy ones have 0.15 to 0.4 of it, and some lie between.", "The hybrid's gaps of these glasses can miss those of real films by about 2 eV either way. Silica's is 9.9 eV against a measured 8.9 (Afanas'ev and Stesmans, 2000)."], "quench_ps": 14.1, "partly_crystallised": false, "density_g_cm3": 4.824, "optical_permittivity_zz": 3.52, "gap_ev": {"r2scan": 2.808, "hse06": 3.739, "dielectric_dependent_pbe0": 4.739, "dielectric_dependent_pbe0_with_vibrations": 4.559}, "cations": {"La": {"anions_around": 5.364, "median_bond_angstrom": 2.414}, "Sr": {"anions_around": 5.227, "median_bond_angstrom": 2.51}}, "largest_force_left_ev_angstrom": 0.037, "structure_from_learned_potential": {"lattice_angstrom": [[12.674, 0.0, 0.0], [0.0, 12.674, 0.0], [0.0, 0.0, 12.674]], "sites_fractional": [["Sr", 0.4667, 0.1666, 0.8677], ["Sr", 0.357, 0.6694, 0.2307], ["O", 0.3775, 0.1166, 0.4908], ["La", 0.1556, 0.4291, 0.5865], ["La", 0.8829, 0.7117, 0.034], ["O", 0.8305, 0.1529, 0.7678], ["Sr", 0.4723, 0.6046, 0.5553], ["La", 0.7119, 0.0615, 0.6694], ["O", 0.0941, 0.9591, 0.9935], ["O", 0.981, 0.5948, 0.2571], ["Sr", 0.7234, 0.3168, 0.8334], ["O", 0.8907, 0.7541, 0.5428], ["Sr", 0.4299, 0.3476, 0.0935], ["La", 0.189, 0.9508, 0.3104], ["O", 0.7181, 0.7626, 0.3507], ["O", 0.3317, 0.9475, 0.9707], ["O", 0.7975, 0.9935, 0.5183], ["Sr", 0.4748, 0.2432, 0.6042], ["O", 0.5988, 0.2732, 0.0108], ["O", 0.5488, 0.3096, 0.7672], ["La", 0.5186, 0.626, 0.0261], ["La", 0.1833, 0.8078, 0.0082], ["Sr", 0.1319, 0.6349, 0.3919], ["O", 0.8386, 0.653, 0.8628], ["O", 0.1011, 0.4206, 0.968], ["O", 0.8535, 0.384, 0.9668], ["O", 0.0313, 0.3453, 0.2053], ["O", 0.7311, 0.6425, 0.1138], ["La", 0.4295, 0.898, 0.1124], ["O", 0.4692, 0.6039, 0.3694], ["Sr", 0.958, 0.9873, 0.1184], ["O", 0.3932, 0.4796, 0.96], ["La", 0.4419, 0.141, 0.325], ["O", 0.0142, 0.9297, 0.7051], ["La", 0.9748, 0.2765, 0.0419], ["La", 0.4555, 0.4587, 0.7949], ["Sr", 0.7546, 0.1431, 0.4081], ["Sr", 0.7126, 0.8134, 0.5339], ["O", 0.8542, 0.1383, 0.0807], ["La", 0.6309, 0.6011, 0.2973], ["O", 0.0656, 0.6571, 0.0211], ["O", 0.2517, 0.8263, 0.1886], ["Sr", 0.6873, 0.8363, 0.1831], ["La", 0.8666, 0.5722, 0.5747], ["La", 0.6742, 0.1449, 0.1044], ["La", 0.8999, 0.7374, 0.3358], ["O", 0.0205, 0.5055, 0.4876], ["O", 0.8488, 0.291, 0.4615], ["O", 0.321, 0.2273, 0.9788], ["O", 0.6143, 0.513, 0.8888], ["O", 0.2241, 0.3091, 0.4774], ["O", 0.586, 0.0316, 0.804], ["O", 0.1005, 0.2796, 0.6809], ["O", 0.8688, 0.8803, 0.9328], ["O", 0.0926, 0.1803, 0.9349], ["O", 0.2284, 0.7436, 0.8329], ["Sr", 0.9525, 0.4989, 0.845], ["La", 0.9132, 0.7919, 0.7512], ["O", 0.5427, 0.4975, 0.16], ["O", 0.3577, 0.7132, 0.0202], ["Sr", 0.9167, 0.2649, 0.6333], ["O", 0.3508, 0.0277, 0.2182], ["O", 0.6059, 0.976, 0.0722], ["O", 0.2331, 0.4938, 0.7552], ["Sr", 0.9808, 0.0432, 0.8526], ["Sr", 0.701, 0.4548, 0.051], ["Sr", 0.1571, 0.2355, 0.308], ["O", 0.6753, 0.6277, 0.6047], ["Sr", 0.9156, 0.4213, 0.3475], ["Sr", 0.2344, 0.5692, 0.9319], ["O", 0.0662, 0.8244, 0.3785], ["O", 0.0153, 0.6251, 0.7051], ["O", 0.7343, 0.8467, 0.7309], ["O", 0.115, 0.0748, 0.2001], ["O", 0.6529, 0.192, 0.5599], ["O", 0.4673, 0.6426, 0.747], ["O", 0.5822, 0.7747, 0.9184], ["La", 0.6616, 0.6571, 0.7829], ["La", 0.2032, 0.2997, 0.8481], ["O", 0.1259, 0.0675, 0.4484], ["O", 0.6197, 0.1538, 0.2737], ["Sr", 0.4075, 0.8077, 0.8413], ["O", 0.8793, 0.8304, 0.1811], ["La", 0.2235, 0.0867, 0.0438], ["O", 0.3513, 0.2808, 0.2638], ["La", 0.1868, 0.665, 0.6849], ["La", 0.0941, 0.5104, 0.1441], ["Sr", 0.9848, 0.9406, 0.5194], ["La", 0.6847, 0.9206, 0.9036], ["O", 0.3256, 0.2157, 0.7313], ["O", 0.5227, 0.7486, 0.1776], ["O", 0.4889, 0.4189, 0.5382], ["O", 0.2293, 0.5344, 0.2596], ["La", 0.2238, 0.1499, 0.5792], ["O", 0.8308, 0.4252, 0.693], ["O", 0.7693, 0.5245, 0.4092], ["Sr", 0.3613, 0.4351, 0.3833], ["Sr", 0.6842, 0.3907, 0.5376], ["O", 0.2577, 0.5882, 0.5308]]}, "structure_after_r2scan": {"lattice_angstrom": [[12.516, -0.199, -0.225], [-0.199, 12.637, 0.138], [-0.225, 0.138, 12.769]], "sites_fractional": [["Sr", 0.449, 0.1452, 0.8625], ["Sr", 0.3586, 0.6728, 0.2249], ["O", 0.3626, 0.1097, 0.4917], ["La", 0.1532, 0.4254, 0.5851], ["La", 0.8881, 0.7124, 0.0324], ["O", 0.8101, 0.1399, 0.777], ["Sr", 0.4708, 0.5946, 0.557], ["La", 0.6937, 0.0518, 0.6655], ["O", 0.1027, 0.9605, 0.9893], ["O", 0.9814, 0.592, 0.2489], ["Sr", 0.7158, 0.3149, 0.84], ["O", 0.8904, 0.758, 0.5506], ["Sr", 0.4327, 0.3468, 0.0948], ["La", 0.1911, 0.9496, 0.312], ["O", 0.727, 0.7687, 0.3466], ["O", 0.3448, 0.9636, 0.9697], ["O", 0.7886, 0.9953, 0.522], ["Sr", 0.4648, 0.2418, 0.6071], ["O", 0.604, 0.2796, 0.0172], ["O", 0.537, 0.3032, 0.7724], ["La", 0.5261, 0.6323, 0.0291], ["La", 0.1904, 0.8103, 0.0005], ["Sr", 0.1424, 0.6355, 0.3895], ["O", 0.8437, 0.6561, 0.8594], ["O", 0.1036, 0.4185, 0.9684], ["O", 0.8529, 0.3874, 0.9709], ["O", 0.0254, 0.3453, 0.2082], ["O", 0.7325, 0.6479, 0.1108], ["La", 0.4363, 0.9032, 0.115], ["O", 0.4667, 0.6126, 0.3723], ["Sr", 0.9623, 0.9863, 0.1086], ["O", 0.3952, 0.4874, 0.9693], ["La", 0.4392, 0.1469, 0.3341], ["O", 0.017, 0.9414, 0.6985], ["La", 0.9735, 0.2756, 0.0439], ["La", 0.4553, 0.4576, 0.8082], ["Sr", 0.7508, 0.1455, 0.4123], ["Sr", 0.712, 0.8094, 0.5287], ["O", 0.8518, 0.136, 0.0875], ["La", 0.6285, 0.6057, 0.301], ["O", 0.0697, 0.6559, 0.0138], ["O", 0.2511, 0.829, 0.1866], ["Sr", 0.7005, 0.8367, 0.175], ["La", 0.8695, 0.5724, 0.578], ["La", 0.673, 0.1469, 0.1107], ["La", 0.9054, 0.728, 0.335], ["O", 0.0224, 0.5156, 0.4861], ["O", 0.8461, 0.2964, 0.4683], ["O", 0.3238, 0.231, 0.9726], ["O", 0.6165, 0.5136, 0.8929], ["O", 0.2184, 0.3085, 0.4784], ["O", 0.5593, 0.0042, 0.7905], ["O", 0.091, 0.2734, 0.6801], ["O", 0.8742, 0.8845, 0.9363], ["O", 0.0872, 0.1811, 0.94], ["O", 0.2355, 0.7504, 0.8264], ["Sr", 0.9536, 0.5019, 0.8475], ["La", 0.9201, 0.7943, 0.7459], ["O", 0.5469, 0.499, 0.1659], ["O", 0.365, 0.726, 0.02], ["Sr", 0.9028, 0.2567, 0.6429], ["O", 0.3601, 0.0289, 0.2208], ["O", 0.6122, 0.9773, 0.0647], ["O", 0.2343, 0.4875, 0.7578], ["Sr", 0.9834, 0.0429, 0.8484], ["Sr", 0.7044, 0.4558, 0.0568], ["Sr", 0.1496, 0.2305, 0.3099], ["O", 0.6754, 0.6242, 0.6047], ["Sr", 0.917, 0.4241, 0.3497], ["Sr", 0.2354, 0.571, 0.9297], ["O", 0.0742, 0.8197, 0.3866], ["O", 0.02, 0.6272, 0.7063], ["O", 0.7369, 0.8471, 0.7287], ["O", 0.1181, 0.074, 0.1981], ["O", 0.6426, 0.1902, 0.5571], ["O", 0.4663, 0.6418, 0.7471], ["O", 0.5942, 0.7755, 0.9176], ["La", 0.6626, 0.6607, 0.7819], ["La", 0.1974, 0.2973, 0.8463], ["O", 0.1143, 0.0664, 0.4387], ["O", 0.6151, 0.1566, 0.2764], ["Sr", 0.419, 0.8234, 0.8387], ["O", 0.8936, 0.8275, 0.1822], ["La", 0.2289, 0.0897, 0.0493], ["O", 0.3447, 0.2801, 0.2614], ["La", 0.1957, 0.6622, 0.6832], ["La", 0.0933, 0.5093, 0.1426], ["Sr", 0.9789, 0.9401, 0.5137], ["La", 0.6912, 0.927, 0.8989], ["O", 0.3115, 0.2009, 0.7303], ["O", 0.5308, 0.7505, 0.1803], ["O", 0.4906, 0.4107, 0.5251], ["O", 0.2306, 0.5353, 0.2596], ["La", 0.2086, 0.145, 0.5797], ["O", 0.8307, 0.4212, 0.6965], ["O", 0.7763, 0.5326, 0.4075], ["Sr", 0.3576, 0.4334, 0.3785], ["Sr", 0.6837, 0.3901, 0.5342], ["O", 0.2633, 0.5821, 0.5325]]}, "run_times": ["r²SCAN and HSE06 on the channel in our DFT code, 2 runs (3 to 12 atoms): 8 to 30 s each on 16 vCPUs (AMD EPYC, Intel Xeon).", "melt, quench and vibrations of the glass with PET-MAD, 6 runs (99 atoms): 923 to 1,396 s each on 4 vCPUs (AMD EPYC, Intel Xeon).", "r²SCAN relaxation of the glass in our DFT code, 6 runs (99 atoms): 155 to 805 s each on 16 vCPUs (AMD EPYC, Intel Xeon).", "levels of the glass in our DFT code, once with HSE06 and twice with dielectric-dependent PBE0, 6 runs (99 atoms): 366 to 593 s each on 16 vCPUs (AMD EPYC).", "melt and quench of the film with PET-MAD, 16 runs (120 atoms): 720 to 1,402 s each on 4 vCPUs (AMD EPYC, Intel Xeon).", "relaxation of the sheet on the film with PET-MAD and D3, 16 runs (156 atoms): 242 to 757 s each on 4 vCPUs (AMD EPYC, Intel Xeon).", "r²SCAN+rVV10 relaxation of the stack in our DFT code, 16 runs (156 atoms): 91 to 302 s each on 16 vCPUs (AMD EPYC)."]}